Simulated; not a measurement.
{"formula": "C24H26N4S2", "space_group": "P-1", "property": "Bader charges", "method": {"name": "r²SCAN+rVV10, with Bader's analysis of the density", "program": "our DFT code", "known_error": "In our tests on over 100 crystals, our DFT code's and VASP's mean charges of an element differed by 0.01 e in the median, and by about 0.3 e at most, in perchlorates, where our DFT code's match a calculation with all the electrons."}, "notes": ["Sites are numbered by element in the order of the structure's list, and are given only where an element's atoms differ by 0.05 e or more.", "A Bader charge is not an oxidation state: in a salt it's usually smaller, and in an alloy it also counts how the atoms share the space.", "Our own script averages the atoms' charges, and gives any maximum of the density on a bond between two like atoms of a non-metal or metalloid to those atoms.", "The remaining notes are on the crystal's structure and ground state.", "In a crystal of molecules, the gap in r²SCAN+rVV10 was typically 35 to 45% narrower than by G₀W₀ in our tests."], "caution": "The crystal's structure or ground state is in some doubt; see the notes after the results.", "values": {"mean_charges_e": {"C": 0.16, "H": 0.02, "N": -1.27, "S": 0.29}, "charges_of_unlike_sites_e": {"C1": -0.03, "C2": 0.56, "C3": 0.49, "C4": -0.02, "C5": -0.03, "C6": 0.01, "C7": 0.57, "C8": 0.04, "C9": 0.01, "C10": 0.53, "C11": -0.22, "C12": 0.03, "H1": 0.07, "H2": 0.0, "H3": 0.07, "H4": 0.0, "H5": -0.03, "H6": 0.01, "H7": 0.02, "H8": 0.05, "H9": 0.01, "H10": 0.05, "H11": 0.02, "H12": -0.01, "H13": 0.04}, "mean_basin_volumes_Å3": {"C": 9.3, "H": 6.6, "N": 15.7, "S": 24.4}}, "structure": {"cell": {"a": 5.228, "b": 8.713, "c": 11.677, "alpha": 92.86, "beta": 78.04, "gamma": 79.21}, "sites": [["C", "2i", 0.0247, 0.2263, 0.2377], ["C", "2i", 0.0785, 0.9509, 0.3375], ["C", "2i", 0.1244, 0.4682, 0.4596], ["C", "2i", 0.075, 0.1819, 0.9256], ["C", "2i", 0.1621, 0.9428, 0.6294], ["C", "2i", 0.1945, 0.7991, 0.6792], ["C", "2i", 0.2565, 0.1115, 0.2101], ["C", "2i", 0.2419, 0.3063, 0.9319], ["C", "2i", 0.3011, 0.3782, 0.8155], ["C", "2i", 0.4451, 0.4391, 0.2983], ["C", "2i", 0.4425, 0.6832, 0.644], ["C", "2i", 0.4483, 0.514, 0.8209], ["H", "2i", 0.0198, 0.3355, 0.1976], ["H", "2i", 0.1134, 0.7691, 0.098], ["H", "2i", 0.1039, 0.8385, 0.3747], ["H", "2i", 0.0288, 0.1308, 0.009], ["H", "2i", 0.1398, 0.3984, 1.0027], ["H", "2i", 0.1158, 0.4175, 0.7858], ["H", "2i", 0.1818, 0.0877, 0.8577], ["H", "2i", 0.3245, 0.9728, 0.5664], ["H", "2i", 0.3201, 0.6146, 0.8779], ["H", "2i", 0.4276, 0.1308, 0.1457], ["H", "2i", 0.3798, 0.5244, 0.14], ["H", "2i", 0.4314, 0.2539, 0.9537], ["H", "2i", 0.4236, 0.2857, 0.7494], ["N", "2i", 0.2043, 0.5228, 0.3584], ["N", "2i", 0.2878, 0.9759, 0.2586], ["S", "2i", 0.3443, 0.3097, 0.4897]], "relaxed_in": "r²SCAN+rVV10", "starting_structure": "a measured one from the Crystallography Open Database"}, "ground_state": {"method": "r²SCAN+rVV10", "program": "our DFT code", "energy_above_hull_meV_per_atom": 170, "magnetic_order": "none"}, "notes_on_the_results": {"notes": ["The remaining notes are on the crystal's structure and ground state.", "The crystal's relaxation moved far from the starting structure.", "Its volume ends 9% smaller and its cell's b ends 6% shorter than in the measured structure from which it began. The calculation leaves out thermal and zero-point expansion."]}, "run_times": {"this_property": ["Our DFT code, r²SCAN+rVV10 single point with Bader charges (56 atoms, 84 k-points): 35 s on 16 vCPUs (Intel Xeon)."]}}